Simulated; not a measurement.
{"material": "amorphous Co₇₄Zr₁₁Al₁₀Si₅", "nominal_atomic_percent": {"Al": 10.0, "Co": 74.0, "Si": 5.0, "Zr": 11.0}, "how_its_cells_were_made": "The learned potential PET-OMat-S 1.0 cooled 4 melts of about 100 atoms (starting temperature 2000 to 2200 K) at 22 to 24 K/ps, with its pressure corrected to DFT's, to 45% of their starting temperature, and then to 300 K in a few ps. VASP, in r²SCAN at one k-point, with collinear spin from a ferromagnetic start, then relaxed each glass's atoms and volume at 0 K. So fast a quench leaves more disorder than a real glass has, and the composition may really crystallise or unmix.", "cell": "Number 2 of 4. One cell's values scatter about the glass's.", "atoms_in_the_cell": {"Al": 10, "Co": 74, "Si": 5, "Zr": 11}, "structure": {"method": "A learned potential's quench, relaxed in r²SCAN by VASP.", "cubic_cell_side_angstrom": 10.763, "positions_angstrom": {"Al": [[1.95, 3.37, 2.04], [0.95, 3.69, 7.34], [10.37, 5.1, 1.77], [3.06, 4.94, 8.18], [9.41, 8.52, 7.77], [5.57, 0.66, 7.05], [2.86, 8.7, 9.26], [3.7, 9.76, 1.77], [2.95, 8.03, 6.54], [8.12, 3.33, 1.09]], "Co": [[9.42, 6.09, 3.97], [9.09, 7.26, 1.87], [4.23, 4.61, 2.22], [10.52, 2.93, 0.79], [6.09, 4.76, 0.79], [3.33, 10.4, 7.35], [6.61, 6.26, 9.74], [7.54, 4.03, 9.46], [1.16, 5.29, 3.66], [0.18, 6.59, 10.73], [2.49, 0.86, 2.97], [5.11, 9.22, 8.18], [0.53, 7.3, 2.47], [7.48, 9.25, 0.86], [10.0, 9.43, 1.2], [8.08, 4.1, 5.39], [1.55, 4.35, 10.16], [6.16, 3.21, 7.37], [0.29, 9.12, 9.79], [8.16, 0.84, 0.96], [6.26, 10.69, 9.69], [1.93, 1.86, 0.22], [9.17, 10.71, 5.16], [5.17, 8.67, 10.74], [5.95, 2.71, 2.12], [7.5, 10.01, 7.34], [6.87, 0.0, 4.96], [2.96, 6.38, 10.09], [2.11, 5.76, 1.45], [4.42, 6.71, 1.09], [1.71, 10.38, 0.68], [3.8, 3.3, 6.31], [0.54, 2.44, 9.22], [4.01, 1.75, 1.26], [8.67, 10.24, 9.76], [10.01, 3.58, 3.5], [7.57, 7.83, 3.41], [1.97, 8.04, 0.75], [7.32, 1.58, 8.61], [7.68, 5.08, 2.77], [6.77, 7.05, 1.18], [3.88, 10.75, 10.24], [5.16, 0.46, 3.47], [7.0, 7.47, 7.28], [8.5, 5.59, 0.33], [7.18, 6.25, 5.08], [9.09, 3.54, 7.61], [4.7, 7.01, 8.63], [5.89, 0.25, 1.25], [8.89, 6.24, 8.77], [5.6, 6.43, 3.24], [9.0, 2.18, 9.89], [4.02, 2.59, 3.59], [1.08, 9.3, 7.62], [3.39, 9.75, 4.28], [10.53, 0.62, 10.61], [7.1, 8.45, 9.32], [9.95, 2.23, 5.53], [5.22, 4.53, 9.1], [2.08, 5.5, 6.0], [3.66, 0.99, 5.46], [5.91, 2.38, 10.43], [5.68, 8.86, 2.63], [7.9, 10.23, 2.96], [3.73, 4.0, 0.08], [5.86, 4.27, 4.06], [8.37, 8.48, 5.47], [1.39, 9.37, 2.81], [9.12, 6.29, 6.45], [9.84, 8.99, 3.59], [10.49, 4.69, 5.58], [7.8, 1.68, 6.36], [5.74, 2.31, 5.21], [1.66, 1.39, 7.09]], "Si": [[7.28, 5.2, 7.48], [3.37, 4.67, 4.33], [9.08, 7.89, 10.37], [10.03, 4.44, 9.65], [1.68, 0.28, 9.12]], "Zr": [[0.41, 7.46, 5.27], [7.87, 2.07, 3.66], [10.63, 0.96, 2.56], [1.58, 2.71, 4.78], [3.16, 7.3, 3.52], [5.53, 8.75, 5.43], [0.8, 6.61, 8.22], [9.93, 0.68, 7.76], [3.68, 2.15, 8.78], [4.93, 5.77, 6.23], [1.08, 10.44, 5.29]]}}, "density": {"method": "The volume that VASP's r²SCAN gave after the learned potential's quench.", "known_error": "Against 31 measured amorphous metals it was 3% high on average, and its root-mean-square error in a change was 9%.", "g_per_cm3": 7.69}}